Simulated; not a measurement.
{"formula": "CaCO3·H2O", "space_group": "P3_1", "property": "spin–orbit splittings at the band edges", "method": {"name": "r²SCAN with spin–orbit coupling", "program": "dft", "known_error": "In our tests on 11 semiconductors with no atom heavier than tellurium, r²SCAN's split-off energies were typically 5% under the measured ones (in Carrier and Wei, arXiv:cond-mat/0403409), while its gaps are usually too narrow, and its spin splittings have had only one test against measurement (Sakano et al., arXiv:1205.3005)."}, "notes": ["The bands, and so the gap, were made self-consistent with spin–orbit coupling, with no atom moved.", "The remaining notes are on the crystal's structure and ground state.", "The gap in r²SCAN+rVV10 is typically 20 to 30% too narrow, by our tests."], "values": {"r²SCAN_gap_without_the_coupling_eV": 6.16, "r²SCAN_gap_with_the_coupling_eV": 6.16, "valence_top_at": "A", "conduction_bottom_at": "Γ", "valence_spin_splitting_meV": 0, "valence_spin_splitting_coefficient_α_eV_Å": "under 0.05", "conduction_spin_splitting_meV": 0, "conduction_spin_splitting_coefficient_α_eV_Å": "under 0.05"}, "structure": {"cell": {"a": 10.423, "c": 7.481}, "sites": [["Ca", "3a", 0.0906, 0.1838, 0], ["Ca", "3a", 0.1493, 0.573, 0.3459], ["Ca", "3a", 0.4824, 0.2496, 0.3589], ["H", "3a", 0.1248, 0.3394, 0.5941], ["H", "3a", 0.1135, 0.7823, 0.1022], ["H", "3a", 0.3312, 0.1131, 0.9178], ["H", "3a", 0.3307, 0.2112, 0.7607], ["H", "3a", 0.4412, -0.0025, 0.5904], ["H", "3a", 0.464, 0.4568, 0.0993], ["C", "3a", 0.1793, 0.0804, 0.2984], ["C", "3a", 0.2292, 0.7406, 0.7184], ["C", "3a", 0.5684, 0.4136, 0.733], ["O", "3a", 0.0042, 0.0643, 0.5478], ["O", "3a", 0.1183, 0.4188, 0.0838], ["O", "3a", 0.1163, 0.6868, 0.6127], ["O", "3a", 0.1957, 0.7939, 0.1783], ["O", "3a", 0.238, 0.0274, 0.4064], ["O", "3a", 0.2477, 0.2216, 0.268], ["O", "3a", 0.2643, 0.1299, 0.8417], ["O", "3a", 0.2672, 0.6574, 0.7997], ["O", "3a", 0.4457, 0.0868, 0.0962], ["O", "3a", 0.4547, 0.36, 0.627], ["O", "3a", 0.5265, 0.0687, 0.5188], ["O", "3a", 0.6036, 0.3287, 0.815]], "relaxed_in": "r²SCAN+rVV10", "starting_structure": "a measured one from the Crystallography Open Database"}, "ground_state": {"method": "r²SCAN+rVV10", "program": "dft", "energy_above_hull_meV_per_atom": 5, "magnetic_order": "none"}, "notes_on_the_results": {"notes": ["Without the coupling, neither edge is a threefold level that lies clear of the other bands, so no split-off energy is given.", "Spins at the valence edge: the band's two branches lie within 1 meV of each other. Near A they have no splitting that is linear in k, or one with a coefficient under 0.05 eV Å. The fit gives about 0.016, which is too small to be resolved here.", "Spins at the conduction edge: the band's two branches lie within 1 meV of each other. Near Γ they have no splitting that is linear in k, or one with a coefficient under 0.05 eV Å."]}, "run_times": {"this_property": ["r²SCAN single point, 2 runs (72 atoms): 10 s (12 k-points) and 20 s (48 k-points) on 16 vCPUs (AMD EPYC).", "r²SCAN single point with band energies, 2 runs (72 atoms, 12 k-points): 17 s (bands at 8 k-points) and 24 s (bands at 20 k-points) on 16 vCPUs (AMD EPYC).", "r²SCAN+SOC single point with band energies (72 atoms, 12 k-points, with a search for the band edges over many further k-points): 3.5 min on 16 vCPUs (AMD EPYC).", "Together these used 74 vCPU-minutes."]}}